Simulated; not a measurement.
{"material": "amorphous B₂Hf₂O₇ on GaN", "family": "amorphous insulators on GaN and silicon carbide", "design": {"channel": "GaN", "host": "Hf", "guest": "B", "share": 0.5, "nitrogen": 0}, "what": "one periodic stack of amorphous B₂Hf₂O₇ and GaN(0001), with two interfaces", "formula": "Ga120Hf22B22H18N120O86", "method": "Quenched from the melt with the learned potential PET-MAD, and partly relaxed in r²SCAN with the channel's inner planes held. The barriers use this stack's line-up, HSE06 edges for the channel, and dielectric-dependent PBE0 edges for the vibrating glass. The channel is two mirrored halves, whose backs are capped with hydrogen and face each other across a gap.", "check_against_measurements": {"summary": "Barriers for holes were compared with 18 photoemission values from three groups, mostly of simple oxides on GaN. A change of insulator within one group's values was 0.63 eV off, against 1.03 eV for predicting no change, but among the metal oxides alone it was hardly better than predicting no change. Barriers for electrons failed the same check (1.6 eV off, no better than no change), and oxynitrides, the interface's own dipole and the other properties are unchecked.", "properties": {"barrier for holes": {"bar": "missed, with an error in a change of 0.63 eV, where 0.5 was allowed and predicting no change gives 1.03", "least_change_taken_as_resolved": "0.65 eV"}}, "failed": {"barrier for electrons": "an error in a change of 1.63 eV, against a bar of 0.50 and 1.60 for predicting no change"}}, "known_limit": "Against 12 measured cases on GaN and SiC, ten of this method's conduction edges were within about 0.8 eV, as often high as low. MgO's was about 3 eV too low, and that of an oxide of Al and Ti 1.5 eV too high. So a change in the barrier for electrons between insulators was no better than predicting none.", "caveats": ["By our own rule, a cell is partly crystallised if its cations' strongest Bragg peak is over half a perfect crystal's. Glassy ones have 0.15 to 0.4 of it, and some lie between.", "The hybrid's gaps of these glasses can miss those of real films by about 2 eV either way. Silica's is 9.9 eV against a measured 8.9 (Afanas'ev and Stesmans, 2000), and MgO's barriers on GaN are 2.3 eV for holes and 0.1 for electrons, against a measured 1.2 and 2.8 (Supardan and colleagues, 2019)."], "against_photoemission": "This very pair wasn't compared. In the check's HfO₂ on GaN, the barrier for holes is 0.31 eV above the median of 2 series of measurements (whose values span 1.3 eV). This design may miss by another amount.", "quench_ps": 13.8, "partly_crystallised": false, "strongest_bragg_peak_of_the_cations": 0.167, "barriers_ev": {"electrons": 2.314, "holes": 1.853}, "r2scan_gap_at_one_k_point_ev": 2.308, "largest_force_left_ev_angstrom": 0.117, "structure_from_learned_potential": {"lattice_angstrom": [[9.567, 5.524, 0.0], [-9.567, 5.524, 0.0], [0.0, 0.0, 47.566]], "sites_fractional": [["Ga", 1.0, 0.4955, 0.5883], ["Ga", 0.1666, 0.8295, 0.5895], ["Ga", 0.9985, 0.9963, 0.5898], ["Ga", 0.1636, 0.3323, 0.5898], ["Ga", 0.3336, 0.6647, 0.5934], ["Ga", 0.3297, 0.1617, 0.5897], ["Ga", 0.4991, 0.4946, 0.5885], ["Ga", 0.6743, 0.8348, 0.5909], ["Ga", 0.5052, 0.9991, 0.5925], ["Ga", 0.6645, 0.3254, 0.5879], ["Ga", 0.8309, 0.6581, 0.5913], ["Ga", 0.8352, 0.166, 0.5891], ["N", 0.1704, 0.666, 0.5766], ["N", 0.335, 0.9967, 0.5778], ["N", 0.1637, 0.1634, 0.5765], ["N", 0.3342, 0.5001, 0.5771], ["N", 0.5028, 0.8302, 0.5787], ["N", 0.4966, 0.3265, 0.5757], ["N", 0.6674, 0.6629, 0.5774], ["N", 0.8363, 0.9998, 0.5757], ["N", 0.6662, 0.1615, 0.5752], ["N", 0.8311, 0.4955, 0.5759], ["N", 0.9968, 0.827, 0.5772], ["N", 0.001, 0.3315, 0.5753], ["Ga", 0.1681, 0.6668, 0.5356], ["Ga", 0.3345, 0.9997, 0.536], ["Ga", 0.166, 0.1663, 0.5355], ["Ga", 0.3332, 0.5008, 0.5359], ["Ga", 0.5002, 0.8328, 0.5368], ["Ga", 0.4994, 0.3322, 0.5349], ["Ga", 0.6673, 0.6666, 0.5358], ["Ga", 0.8337, 0.0001, 0.5352], ["Ga", 0.6663, 0.1654, 0.535], ["Ga", 0.8331, 0.4998, 0.5351], ["Ga", 0.9993, 0.8322, 0.5357], ["Ga", 0.0, 0.3328, 0.5349], ["N", 0.0, 0.5, 0.5218], ["N", 0.1667, 0.8333, 0.5218], ["N", 0.0, 0.0, 0.5218], ["N", 0.1667, 0.3333, 0.5218], ["N", 0.3333, 0.6667, 0.5218], ["N", 0.3333, 0.1667, 0.5218], ["N", 0.5, 0.5, 0.5218], ["N", 0.6667, 0.8333, 0.5218], ["N", 0.5, 0.0, 0.5218], ["N", 0.6667, 0.3333, 0.5218], ["N", 0.8333, 0.6667, 0.5218], ["N", 0.8333, 0.1667, 0.5218], ["Ga", 0.0, 0.5, 0.4807], ["Ga", 0.1667, 0.8333, 0.4807], ["Ga", 0.0, 0.0, 0.4807], ["Ga", 0.1667, 0.3333, 0.4807], ["Ga", 0.3333, 0.6667, 0.4807], ["Ga", 0.3333, 0.1667, 0.4807], ["Ga", 0.5, 0.5, 0.4807], ["Ga", 0.6667, 0.8333, 0.4807], ["Ga", 0.5, 0.0, 0.4807], ["Ga", 0.6667, 0.3333, 0.4807], ["Ga", 0.8333, 0.6667, 0.4807], ["Ga", 0.8333, 0.1667, 0.4807], ["N", 0.1667, 0.6667, 0.4672], ["N", 0.3333, 1.0, 0.4672], ["N", 0.1667, 0.1667, 0.4672], ["N", 0.3333, 0.5, 0.4672], ["N", 0.5, 0.8333, 0.4672], ["N", 0.5, 0.3333, 0.4672], ["N", 0.6667, 0.6667, 0.4672], ["N", 0.8333, 1.0, 0.4672], ["N", 0.6667, 0.1667, 0.4672], ["N", 0.8333, 0.5, 0.4672], ["N", 0.0, 0.8333, 0.4672], ["N", 1.0, 0.3333, 0.4672], ["Ga", 0.1667, 0.6667, 0.4261], ["Ga", 0.3333, 1.0, 0.4261], ["Ga", 0.1667, 0.1667, 0.4261], ["Ga", 0.3333, 0.5, 0.4261], ["Ga", 0.5, 0.8333, 0.4261], ["Ga", 0.5, 0.3333, 0.4261], ["Ga", 0.6667, 0.6667, 0.4261], ["Ga", 0.8333, 1.0, 0.4261], ["Ga", 0.6667, 0.1667, 0.4261], ["Ga", 0.8333, 0.5, 0.4261], ["Ga", 0.0, 0.8333, 0.4261], ["Ga", 1.0, 0.3333, 0.4261], ["N", 0.0, 0.5, 0.4126], ["N", 0.1667, 0.8333, 0.4126], ["N", 0.0, 0.0, 0.4126], ["N", 0.1667, 0.3333, 0.4126], ["N", 0.3333, 0.6667, 0.4126], ["N", 0.3333, 0.1667, 0.4126], ["N", 0.5, 0.5, 0.4126], ["N", 0.6667, 0.8333, 0.4126], ["N", 0.5, 0.0, 0.4126], ["N", 0.6667, 0.3333, 0.4126], ["N", 0.8333, 0.6667, 0.4126], ["N", 0.8333, 0.1667, 0.4126], ["Ga", 0.0, 0.5, 0.3715], ["Ga", 0.1667, 0.8333, 0.3715], ["Ga", 0.0, 0.0, 0.3715], ["Ga", 0.1667, 0.3333, 0.3715], ["Ga", 0.3333, 0.6667, 0.3715], ["Ga", 0.3333, 0.1667, 0.3715], ["Ga", 0.5, 0.5, 0.3715], ["Ga", 0.6667, 0.8333, 0.3715], ["Ga", 0.5, 0.0, 0.3715], ["Ga", 0.6667, 0.3333, 0.3715], ["Ga", 0.8333, 0.6667, 0.3715], ["Ga", 0.8333, 0.1667, 0.3715], ["N", 0.1667, 0.6667, 0.358], ["N", 0.3333, 1.0, 0.358], ["N", 0.1667, 0.1667, 0.358], ["N", 0.3333, 0.5, 0.358], ["N", 0.5, 0.8333, 0.358], ["N", 0.5, 0.3333, 0.358], ["N", 0.6667, 0.6667, 0.358], ["N", 0.8333, 1.0, 0.358], ["N", 0.6667, 0.1667, 0.358], ["N", 0.8333, 0.5, 0.358], ["N", 0.0, 0.8333, 0.358], ["N", 1.0, 0.3333, 0.358], ["H", 0.3333, 1.0, 0.3366], ["H", 0.1667, 0.1667, 0.3366], ["H", 0.3333, 0.5, 0.3366], ["H", 0.5, 0.8333, 0.3366], ["H", 0.6667, 0.6667, 0.3366], ["H", 0.6667, 0.1667, 0.3366], ["H", 0.8333, 0.5, 0.3366], ["H", 0.0, 0.8333, 0.3366], ["H", 1.0, 0.3333, 0.3366], ["Ga", 0.9994, 0.5047, 0.9995], ["Ga", 0.1696, 0.8378, 0.9992], ["Ga", 0.004, 0.0111, 0.9976], ["Ga", 0.1709, 0.3347, 0.0008], ["Ga", 0.3326, 0.6675, 0.0019], ["Ga", 0.3297, 0.1655, 0.004], ["Ga", 0.5023, 0.5027, 0.9999], ["Ga", 0.6591, 0.8354, 0.001], ["Ga", 0.4961, 0.003, 0.0002], ["Ga", 0.6688, 0.3344, 0.0001], ["Ga", 0.8342, 0.6717, 0.0005], ["Ga", 0.8331, 0.1672, 0.9983], ["N", 0.1651, 0.6691, 0.0137], ["N", 0.3314, 0.9996, 0.0152], ["N", 0.1632, 0.1692, 0.0156], ["N", 0.3354, 0.5017, 0.0143], ["N", 0.4936, 0.8367, 0.0149], ["N", 0.5016, 0.3348, 0.013], ["N", 0.6674, 0.671, 0.0134], ["N", 0.8325, 0.0004, 0.0122], ["N", 0.6682, 0.1676, 0.0135], ["N", 0.8328, 0.5036, 0.0137], ["N", 0.0023, 0.8413, 0.0114], ["N", 0.0011, 0.336, 0.0115], ["Ga", 0.1663, 0.6672, 0.0545], ["Ga", 0.3332, 0.9989, 0.0553], ["Ga", 0.1652, 0.1665, 0.0555], ["Ga", 0.3336, 0.4999, 0.0549], ["Ga", 0.499, 0.834, 0.0552], ["Ga", 0.501, 0.3341, 0.0546], ["Ga", 0.6669, 0.6673, 0.0545], ["Ga", 0.834, 0.0004, 0.0538], ["Ga", 0.667, 0.1665, 0.0543], ["Ga", 0.8335, 0.5004, 0.0545], ["Ga", 0.0011, 0.8355, 0.0536], ["Ga", 0.0, 0.3336, 0.0537], ["N", 0.0, 0.5, 0.0681], ["N", 0.1667, 0.8333, 0.0681], ["N", 0.0, 0.0, 0.0681], ["N", 0.1667, 0.3333, 0.0681], ["N", 0.3333, 0.6667, 0.0681], ["N", 0.3333, 0.1667, 0.0681], ["N", 0.5, 0.5, 0.0681], ["N", 0.6667, 0.8333, 0.0681], ["N", 0.5, 0.0, 0.0681], ["N", 0.6667, 0.3333, 0.0681], ["N", 0.8333, 0.6667, 0.0681], ["N", 0.8333, 0.1667, 0.0681], ["Ga", 0.0, 0.5, 0.1092], ["Ga", 0.1667, 0.8333, 0.1092], ["Ga", 0.0, 0.0, 0.1092], ["Ga", 0.1667, 0.3333, 0.1092], ["Ga", 0.3333, 0.6667, 0.1092], ["Ga", 0.3333, 0.1667, 0.1092], ["Ga", 0.5, 0.5, 0.1092], ["Ga", 0.6667, 0.8333, 0.1092], ["Ga", 0.5, 0.0, 0.1092], ["Ga", 0.6667, 0.3333, 0.1092], ["Ga", 0.8333, 0.6667, 0.1092], ["Ga", 0.8333, 0.1667, 0.1092], ["N", 0.1667, 0.6667, 0.1227], ["N", 0.3333, 1.0, 0.1227], ["N", 0.1667, 0.1667, 0.1227], ["N", 0.3333, 0.5, 0.1227], ["N", 0.5, 0.8333, 0.1227], ["N", 0.5, 0.3333, 0.1227], ["N", 0.6667, 0.6667, 0.1227], ["N", 0.8333, 1.0, 0.1227], ["N", 0.6667, 0.1667, 0.1227], ["N", 0.8333, 0.5, 0.1227], ["N", 0.0, 0.8333, 0.1227], ["N", 1.0, 0.3333, 0.1227], ["Ga", 0.1667, 0.6667, 0.1638], ["Ga", 0.3333, 1.0, 0.1638], ["Ga", 0.1667, 0.1667, 0.1638], ["Ga", 0.3333, 0.5, 0.1638], ["Ga", 0.5, 0.8333, 0.1638], ["Ga", 0.5, 0.3333, 0.1638], ["Ga", 0.6667, 0.6667, 0.1638], ["Ga", 0.8333, 1.0, 0.1638], ["Ga", 0.6667, 0.1667, 0.1638], ["Ga", 0.8333, 0.5, 0.1638], ["Ga", 0.0, 0.8333, 0.1638], ["Ga", 1.0, 0.3333, 0.1638], ["N", 0.0, 0.5, 0.1773], ["N", 0.1667, 0.8333, 0.1773], ["N", 0.0, 0.0, 0.1773], ["N", 0.1667, 0.3333, 0.1773], ["N", 0.3333, 0.6667, 0.1773], ["N", 0.3333, 0.1667, 0.1773], ["N", 0.5, 0.5, 0.1773], ["N", 0.6667, 0.8333, 0.1773], ["N", 0.5, 0.0, 0.1773], ["N", 0.6667, 0.3333, 0.1773], ["N", 0.8333, 0.6667, 0.1773], ["N", 0.8333, 0.1667, 0.1773], ["Ga", 0.0, 0.5, 0.2184], ["Ga", 0.1667, 0.8333, 0.2184], ["Ga", 0.0, 0.0, 0.2184], ["Ga", 0.1667, 0.3333, 0.2184], ["Ga", 0.3333, 0.6667, 0.2184], ["Ga", 0.3333, 0.1667, 0.2184], ["Ga", 0.5, 0.5, 0.2184], ["Ga", 0.6667, 0.8333, 0.2184], ["Ga", 0.5, 0.0, 0.2184], ["Ga", 0.6667, 0.3333, 0.2184], ["Ga", 0.8333, 0.6667, 0.2184], ["Ga", 0.8333, 0.1667, 0.2184], ["N", 0.1667, 0.6667, 0.2319], ["N", 0.3333, 1.0, 0.2319], ["N", 0.1667, 0.1667, 0.2319], ["N", 0.3333, 0.5, 0.2319], ["N", 0.5, 0.8333, 0.2319], ["N", 0.5, 0.3333, 0.2319], ["N", 0.6667, 0.6667, 0.2319], ["N", 0.8333, 1.0, 0.2319], ["N", 0.6667, 0.1667, 0.2319], ["N", 0.8333, 0.5, 0.2319], ["N", 0.0, 0.8333, 0.2319], ["N", 1.0, 0.3333, 0.2319], ["H", 0.3333, 1.0, 0.2533], ["H", 0.1667, 0.1667, 0.2533], ["H", 0.3333, 0.5, 0.2533], ["H", 0.5, 0.8333, 0.2533], ["H", 0.6667, 0.6667, 0.2533], ["H", 0.6667, 0.1667, 0.2533], ["H", 0.8333, 0.5, 0.2533], ["H", 0.0, 0.8333, 0.2533], ["H", 1.0, 0.3333, 0.2533], ["O", 0.4888, 0.1369, 0.913], ["O", 0.4948, 0.3514, 0.7619], ["O", 0.514, 0.702, 0.922], ["O", 0.2328, 0.1779, 0.6813], ["O", 0.6527, 0.4226, 0.8615], ["O", 0.6458, 0.3572, 0.7977], ["B", 0.3723, 0.2698, 0.7479], ["O", 0.5416, 0.6211, 0.7188], ["O", 0.2219, 0.0832, 0.8218], ["O", 0.2906, 0.6165, 0.9634], ["B", 0.0899, 0.0249, 0.8111], ["O", 0.9599, 0.9716, 0.9017], ["O", 0.3291, 0.6658, 0.6321], ["O", 0.8359, 0.1741, 0.6269], ["O", 0.0663, 0.109, 0.7924], ["O", 0.1938, 0.8365, 0.9605], ["O", 0.146, 0.8279, 0.6294], ["Hf", 0.6528, 0.1529, 0.9379], ["O", 0.6969, 0.3349, 0.9613], ["B", 0.6428, 0.0684, 0.8444], ["O", 0.9685, 0.2447, 0.9039], ["O", 0.2335, 0.1789, 0.9247], ["O", 0.1796, 0.343, 0.6282], ["O", 0.6425, 0.5961, 0.6783], ["Hf", 0.3019, 0.0246, 0.9331], ["O", 0.398, 0.69, 0.8682], ["O", 0.2451, 0.2306, 0.7599], ["B", 0.0815, 0.9799, 0.8927], ["O", 0.7897, 0.675, 0.8181], ["Hf", 0.027, 0.4308, 0.8874], ["O", 0.2916, 0.1527, 0.6286], ["B", 0.323, 0.5735, 0.853], ["O", 0.8541, 0.5375, 0.7125], ["O", 0.4854, 0.0419, 0.9627], ["Hf", 0.7898, 0.502, 0.8299], ["Hf", 0.3063, 0.6504, 0.6722], ["O", 0.4205, 0.8424, 0.6842], ["O", 0.7419, 0.2079, 0.7839], ["O", 0.5161, 0.0089, 0.7452], ["O", 0.8161, 0.1505, 0.9595], ["B", 0.8024, 0.4044, 0.7034], ["O", 0.6927, 0.0051, 0.8274], ["O", 0.7973, 0.1108, 0.6831], ["O", 0.7315, 0.8497, 0.6277], ["O", 0.9985, 0.5315, 0.961], ["O", 0.2464, 0.3425, 0.8039], ["Hf", 0.6934, 0.1719, 0.6502], ["O", 0.8338, 0.6576, 0.9614], ["B", 0.1872, 0.1755, 0.952], ["B", 0.4321, 0.9708, 0.6822], ["B", 0.7862, 0.9823, 0.6863], ["O", 0.4751, 0.3125, 0.6764], ["O", 0.0079, 0.5098, 0.626], ["B", 0.4534, 0.6545, 0.7329], ["O", 0.0295, 0.8156, 0.6798], ["O", 0.1322, 0.0428, 0.8671], ["Hf", 0.9884, 0.731, 0.7187], ["O", 0.9224, 0.5117, 0.8007], ["B", 0.6137, 0.7731, 0.9428], ["O", 0.3813, 0.1549, 0.8598], ["B", 0.2486, 0.0914, 0.8507], ["B", 0.1926, 0.2326, 0.7856], ["Hf", 0.3215, 0.3341, 0.6488], ["B", 0.5362, 0.3778, 0.789], ["Hf", 0.0502, 0.4619, 0.817], ["O", 0.4985, 0.125, 0.7861], ["O", 0.2055, 0.522, 0.9132], ["B", 0.8521, 0.808, 0.8086], ["O", 0.4931, 0.4356, 0.8085], ["Hf", 0.8286, 0.4898, 0.9337], ["O", 0.1357, 0.7414, 0.7426], ["B", 0.8528, 0.919, 0.6416], ["Hf", 0.5732, 0.2323, 0.8739], ["Hf", 0.8937, 0.0703, 0.9253], ["Hf", 0.6892, 0.0961, 0.7221], ["B", 0.366, 0.2317, 0.6939], ["O", 0.2014, 0.5724, 0.7894], ["O", 0.8767, 0.7964, 0.7386], ["O", 0.2676, 0.1212, 0.9679], ["O", 0.212, 0.3188, 0.9622], ["Hf", 0.8286, 0.0934, 0.7965], ["O", 0.7518, 0.8009, 0.94], ["O", 0.0305, 0.0757, 0.9591], ["O", 0.9876, 0.9721, 0.63], ["O", 0.6803, 0.9987, 0.9158], ["Hf", 0.3424, 0.4995, 0.94], ["O", 0.7707, 0.3818, 0.6747], ["B", 0.3737, 0.4366, 0.8153], ["O", 0.8533, 0.9334, 0.6704], ["O", 0.5004, 0.458, 0.6275], ["O", 0.9713, 0.2628, 0.814], ["O", 0.9884, 0.8949, 0.8176], ["O", 0.78, 0.2998, 0.7211], ["O", 0.8241, 0.6196, 0.6317], ["O", 0.5011, 0.518, 0.9617], ["O", 0.7058, 0.9098, 0.7095], ["O", 0.3251, 0.6263, 0.7245], ["O", 0.1778, 0.4941, 0.8549], ["O", 0.3942, 0.5173, 0.6782], ["Hf", 0.4922, 0.8465, 0.8947], ["O", 0.381, 0.2242, 0.722], ["B", 0.7758, 0.6896, 0.9384], ["O", 0.6805, 0.2066, 0.8422], ["Hf", 0.7295, 0.836, 0.7486], ["O", 0.144, 0.9182, 0.907], ["O", 0.7567, 0.3192, 0.908], ["O", 0.3911, 0.532, 0.8348], ["O", 0.7489, 0.602, 0.9168], ["O", 0.1182, 0.6165, 0.6802], ["Hf", 0.2774, 0.7103, 0.7603], ["B", 0.6346, 0.2263, 0.789], ["B", 0.4609, 0.0032, 0.7711], ["O", 0.656, 0.3115, 0.6269], ["O", 0.3395, 0.8392, 0.9163], ["O", 0.5336, 0.0225, 0.6304], ["O", 0.5108, 0.7315, 0.7569], ["O", 0.7914, 0.8661, 0.7914], ["O", 0.0074, 0.5794, 0.9092], ["O", 0.3211, 0.9879, 0.6765], ["B", 0.5277, 0.5771, 0.6909], ["O", 0.9368, 0.4724, 0.8534], ["O", 0.56, 0.0864, 0.6885], ["Hf", 0.0139, 0.6489, 0.6499], ["O", 0.7934, 0.0405, 0.7541], ["Hf", 0.6576, 0.4613, 0.6525], ["Hf", 0.1677, 0.9883, 0.6564], ["Hf", 0.1744, 0.6722, 0.9364], ["O", 0.5502, 0.0023, 0.8664], ["O", 0.3685, 0.8814, 0.7829], ["O", 0.585, 0.8233, 0.9658]]}, "structure_after_r2scan": {"lattice_angstrom": [[9.567, 5.524, 0.0], [-9.567, 5.524, 0.0], [0.0, 0.0, 47.566]], "sites_fractional": [["Ga", 0.0007, 0.4962, 0.588], ["Ga", 0.1671, 0.8295, 0.5894], ["Ga", 0.9985, 0.9961, 0.5895], ["Ga", 0.1643, 0.3321, 0.5895], ["Ga", 0.3342, 0.6645, 0.5932], ["Ga", 0.3299, 0.1618, 0.5895], ["Ga", 0.4995, 0.4945, 0.5885], ["Ga", 0.6745, 0.8349, 0.5909], ["Ga", 0.5058, 0.9993, 0.5924], ["Ga", 0.665, 0.3253, 0.5877], ["Ga", 0.8316, 0.6579, 0.5912], ["Ga", 0.8357, 0.1662, 0.589], ["N", 0.1712, 0.6665, 0.5764], ["N", 0.3354, 0.9968, 0.5777], ["N", 0.1638, 0.163, 0.5763], ["N", 0.3349, 0.5, 0.577], ["N", 0.5034, 0.8304, 0.5786], ["N", 0.4971, 0.3266, 0.5757], ["N", 0.668, 0.6631, 0.5775], ["N", 0.8365, 0.9997, 0.5757], ["N", 0.6669, 0.1616, 0.5752], ["N", 0.8314, 0.4955, 0.5757], ["N", 0.9973, 0.827, 0.5772], ["N", 0.0014, 0.3318, 0.5753], ["Ga", 0.1683, 0.667, 0.5356], ["Ga", 0.3345, 0.9998, 0.536], ["Ga", 0.166, 0.1663, 0.5354], ["Ga", 0.3333, 0.5009, 0.5358], ["Ga", 0.5002, 0.8329, 0.5368], ["Ga", 0.4994, 0.3322, 0.5349], ["Ga", 0.6674, 0.6668, 0.5358], ["Ga", 0.8338, 0.0002, 0.5352], ["Ga", 0.6664, 0.1654, 0.535], ["Ga", 0.8331, 0.4999, 0.5351], ["Ga", 0.9992, 0.8322, 0.5357], ["Ga", 0.0001, 0.3328, 0.5349], ["N", 0.0, 0.5, 0.5218], ["N", 0.1667, 0.8333, 0.5218], ["N", 0.0, 0.0, 0.5218], ["N", 0.1667, 0.3333, 0.5218], ["N", 0.3333, 0.6667, 0.5218], ["N", 0.3333, 0.1667, 0.5218], ["N", 0.5, 0.5, 0.5218], ["N", 0.6667, 0.8333, 0.5218], ["N", 0.5, 0.0, 0.5218], ["N", 0.6667, 0.3333, 0.5218], ["N", 0.8333, 0.6667, 0.5218], ["N", 0.8333, 0.1667, 0.5218], ["Ga", 0.0, 0.5, 0.4807], ["Ga", 0.1667, 0.8333, 0.4807], ["Ga", 0.0, 0.0, 0.4807], ["Ga", 0.1667, 0.3333, 0.4807], ["Ga", 0.3333, 0.6667, 0.4807], ["Ga", 0.3333, 0.1667, 0.4807], ["Ga", 0.5, 0.5, 0.4807], ["Ga", 0.6667, 0.8333, 0.4807], ["Ga", 0.5, 0.0, 0.4807], ["Ga", 0.6667, 0.3333, 0.4807], ["Ga", 0.8333, 0.6667, 0.4807], ["Ga", 0.8333, 0.1667, 0.4807], ["N", 0.1667, 0.6667, 0.4672], ["N", 0.3333, 1.0, 0.4672], ["N", 0.1667, 0.1667, 0.4672], ["N", 0.3333, 0.5, 0.4672], ["N", 0.5, 0.8333, 0.4672], ["N", 0.5, 0.3333, 0.4672], ["N", 0.6667, 0.6667, 0.4672], ["N", 0.8333, 1.0, 0.4672], ["N", 0.6667, 0.1667, 0.4672], ["N", 0.8333, 0.5, 0.4672], ["N", 0.0, 0.8333, 0.4672], ["N", 1.0, 0.3333, 0.4672], ["Ga", 0.1667, 0.6667, 0.4261], ["Ga", 0.3333, 1.0, 0.4261], ["Ga", 0.1667, 0.1667, 0.4261], ["Ga", 0.3333, 0.5, 0.4261], ["Ga", 0.5, 0.8333, 0.4261], ["Ga", 0.5, 0.3333, 0.4261], ["Ga", 0.6667, 0.6667, 0.4261], ["Ga", 0.8333, 1.0, 0.4261], ["Ga", 0.6667, 0.1667, 0.4261], ["Ga", 0.8333, 0.5, 0.4261], ["Ga", 0.0, 0.8333, 0.4261], ["Ga", 1.0, 0.3333, 0.4261], ["N", 0.0, 0.5, 0.4126], ["N", 0.1667, 0.8333, 0.4126], ["N", 0.0, 0.0, 0.4126], ["N", 0.1667, 0.3333, 0.4126], ["N", 0.3333, 0.6667, 0.4126], ["N", 0.3333, 0.1667, 0.4126], ["N", 0.5, 0.5, 0.4126], ["N", 0.6667, 0.8333, 0.4126], ["N", 0.5, 0.0, 0.4126], ["N", 0.6667, 0.3333, 0.4126], ["N", 0.8333, 0.6667, 0.4126], ["N", 0.8333, 0.1667, 0.4126], ["Ga", 0.0, 0.5, 0.3715], ["Ga", 0.1667, 0.8333, 0.3715], ["Ga", 0.0, 0.0, 0.3715], ["Ga", 0.1667, 0.3333, 0.3715], ["Ga", 0.3333, 0.6667, 0.3715], ["Ga", 0.3333, 0.1667, 0.3715], ["Ga", 0.5, 0.5, 0.3715], ["Ga", 0.6667, 0.8333, 0.3715], ["Ga", 0.5, 0.0, 0.3715], ["Ga", 0.6667, 0.3333, 0.3715], ["Ga", 0.8333, 0.6667, 0.3715], ["Ga", 0.8333, 0.1667, 0.3715], ["N", 0.1667, 0.6667, 0.358], ["N", 0.3333, 1.0, 0.358], ["N", 0.1667, 0.1667, 0.358], ["N", 0.3333, 0.5, 0.358], ["N", 0.5, 0.8333, 0.358], ["N", 0.5, 0.3333, 0.358], ["N", 0.6667, 0.6667, 0.358], ["N", 0.8333, 1.0, 0.358], ["N", 0.6667, 0.1667, 0.358], ["N", 0.8333, 0.5, 0.358], ["N", 0.0, 0.8333, 0.358], ["N", 1.0, 0.3333, 0.358], ["H", 0.3333, 1.0, 0.3366], ["H", 0.1667, 0.1667, 0.3366], ["H", 0.3333, 0.5, 0.3366], ["H", 0.5, 0.8333, 0.3366], ["H", 0.6667, 0.6667, 0.3366], ["H", 0.6667, 0.1667, 0.3366], ["H", 0.8333, 0.5, 0.3366], ["H", 0.0, 0.8333, 0.3366], ["H", 1.0, 0.3333, 0.3366], ["Ga", 0.9991, 0.5049, 0.9993], ["Ga", 0.1693, 0.8379, 0.9988], ["Ga", 0.004, 0.012, 0.9975], ["Ga", 0.1709, 0.3354, 0.0006], ["Ga", 0.3323, 0.6672, 0.0015], ["Ga", 0.3294, 0.1656, 0.0036], ["Ga", 0.5025, 0.5034, 0.9995], ["Ga", 0.6593, 0.8359, 0.0007], ["Ga", 0.4957, 0.0033, 0.0001], ["Ga", 0.6691, 0.3351, 0.9999], ["Ga", 0.8339, 0.6717, 0.0002], ["Ga", 0.8329, 0.1681, 0.9981], ["N", 0.1653, 0.6695, 0.0134], ["N", 0.3309, 0.9999, 0.0149], ["N", 0.1635, 0.1697, 0.0154], ["N", 0.3357, 0.5022, 0.0141], ["N", 0.4936, 0.8367, 0.0146], ["N", 0.5015, 0.3352, 0.0127], ["N", 0.6676, 0.6716, 0.0132], ["N", 0.8327, 0.0014, 0.012], ["N", 0.668, 0.1681, 0.0133], ["N", 0.8331, 0.5042, 0.0135], ["N", 0.0022, 0.8416, 0.0111], ["N", 0.0011, 0.3365, 0.0114], ["Ga", 0.1664, 0.6673, 0.0544], ["Ga", 0.3331, 0.9989, 0.0551], ["Ga", 0.1652, 0.1666, 0.0554], ["Ga", 0.3337, 0.5, 0.0548], ["Ga", 0.4988, 0.834, 0.055], ["Ga", 0.5009, 0.3342, 0.0544], ["Ga", 0.6668, 0.6673, 0.0544], ["Ga", 0.8339, 0.0005, 0.0537], ["Ga", 0.6669, 0.1665, 0.0542], ["Ga", 0.8334, 0.5005, 0.0544], ["Ga", 0.001, 0.8354, 0.0535], ["Ga", 1.0, 0.3337, 0.0537], ["N", 0.0, 0.5, 0.0681], ["N", 0.1667, 0.8333, 0.0681], ["N", 0.0, 0.0, 0.0681], ["N", 0.1667, 0.3333, 0.0681], ["N", 0.3333, 0.6667, 0.0681], ["N", 0.3333, 0.1667, 0.0681], ["N", 0.5, 0.5, 0.0681], ["N", 0.6667, 0.8333, 0.0681], ["N", 0.5, 0.0, 0.0681], ["N", 0.6667, 0.3333, 0.0681], ["N", 0.8333, 0.6667, 0.0681], ["N", 0.8333, 0.1667, 0.0681], ["Ga", 0.0, 0.5, 0.1092], ["Ga", 0.1667, 0.8333, 0.1092], ["Ga", 0.0, 0.0, 0.1092], ["Ga", 0.1667, 0.3333, 0.1092], ["Ga", 0.3333, 0.6667, 0.1092], ["Ga", 0.3333, 0.1667, 0.1092], ["Ga", 0.5, 0.5, 0.1092], ["Ga", 0.6667, 0.8333, 0.1092], ["Ga", 0.5, 0.0, 0.1092], ["Ga", 0.6667, 0.3333, 0.1092], ["Ga", 0.8333, 0.6667, 0.1092], ["Ga", 0.8333, 0.1667, 0.1092], ["N", 0.1667, 0.6667, 0.1227], ["N", 0.3333, 1.0, 0.1227], ["N", 0.1667, 0.1667, 0.1227], ["N", 0.3333, 0.5, 0.1227], ["N", 0.5, 0.8333, 0.1227], ["N", 0.5, 0.3333, 0.1227], ["N", 0.6667, 0.6667, 0.1227], ["N", 0.8333, 1.0, 0.1227], ["N", 0.6667, 0.1667, 0.1227], ["N", 0.8333, 0.5, 0.1227], ["N", 0.0, 0.8333, 0.1227], ["N", 1.0, 0.3333, 0.1227], ["Ga", 0.1667, 0.6667, 0.1638], ["Ga", 0.3333, 1.0, 0.1638], ["Ga", 0.1667, 0.1667, 0.1638], ["Ga", 0.3333, 0.5, 0.1638], ["Ga", 0.5, 0.8333, 0.1638], ["Ga", 0.5, 0.3333, 0.1638], ["Ga", 0.6667, 0.6667, 0.1638], ["Ga", 0.8333, 1.0, 0.1638], ["Ga", 0.6667, 0.1667, 0.1638], ["Ga", 0.8333, 0.5, 0.1638], ["Ga", 0.0, 0.8333, 0.1638], ["Ga", 1.0, 0.3333, 0.1638], ["N", 0.0, 0.5, 0.1773], ["N", 0.1667, 0.8333, 0.1773], ["N", 0.0, 0.0, 0.1773], ["N", 0.1667, 0.3333, 0.1773], ["N", 0.3333, 0.6667, 0.1773], ["N", 0.3333, 0.1667, 0.1773], ["N", 0.5, 0.5, 0.1773], ["N", 0.6667, 0.8333, 0.1773], ["N", 0.5, 0.0, 0.1773], ["N", 0.6667, 0.3333, 0.1773], ["N", 0.8333, 0.6667, 0.1773], ["N", 0.8333, 0.1667, 0.1773], ["Ga", 0.0, 0.5, 0.2184], ["Ga", 0.1667, 0.8333, 0.2184], ["Ga", 0.0, 0.0, 0.2184], ["Ga", 0.1667, 0.3333, 0.2184], ["Ga", 0.3333, 0.6667, 0.2184], ["Ga", 0.3333, 0.1667, 0.2184], ["Ga", 0.5, 0.5, 0.2184], ["Ga", 0.6667, 0.8333, 0.2184], ["Ga", 0.5, 0.0, 0.2184], ["Ga", 0.6667, 0.3333, 0.2184], ["Ga", 0.8333, 0.6667, 0.2184], ["Ga", 0.8333, 0.1667, 0.2184], ["N", 0.1667, 0.6667, 0.2319], ["N", 0.3333, 1.0, 0.2319], ["N", 0.1667, 0.1667, 0.2319], ["N", 0.3333, 0.5, 0.2319], ["N", 0.5, 0.8333, 0.2319], ["N", 0.5, 0.3333, 0.2319], ["N", 0.6667, 0.6667, 0.2319], ["N", 0.8333, 1.0, 0.2319], ["N", 0.6667, 0.1667, 0.2319], ["N", 0.8333, 0.5, 0.2319], ["N", 0.0, 0.8333, 0.2319], ["N", 1.0, 0.3333, 0.2319], ["H", 0.3333, 1.0, 0.2533], ["H", 0.1667, 0.1667, 0.2533], ["H", 0.3333, 0.5, 0.2533], ["H", 0.5, 0.8333, 0.2533], ["H", 0.6667, 0.6667, 0.2533], ["H", 0.6667, 0.1667, 0.2533], ["H", 0.8333, 0.5, 0.2533], ["H", 0.0, 0.8333, 0.2533], ["H", 1.0, 0.3333, 0.2533], ["O", 0.4844, 0.1338, 0.9128], ["O", 0.4996, 0.3558, 0.7601], ["O", 0.5152, 0.705, 0.9216], ["O", 0.2331, 0.1783, 0.681], ["O", 0.6507, 0.4201, 0.8604], ["O", 0.6459, 0.3548, 0.7964], ["B", 0.3749, 0.2671, 0.7475], ["O", 0.5439, 0.624, 0.7186], ["O", 0.2214, 0.0759, 0.8213], ["O", 0.2921, 0.6162, 0.963], ["B", 0.0885, 0.0202, 0.8112], ["O", 0.9596, 0.979, 0.9008], ["O", 0.3291, 0.664, 0.6318], ["O", 0.8367, 0.1739, 0.6269], ["O", 0.0678, 0.1064, 0.7926], ["O", 0.1911, 0.835, 0.9599], ["O", 0.1452, 0.8279, 0.6292], ["Hf", 0.649, 0.1521, 0.9379], ["O", 0.6968, 0.3347, 0.9611], ["B", 0.6462, 0.072, 0.8439], ["O", 0.9696, 0.2507, 0.9035], ["O", 0.2311, 0.1823, 0.9241], ["O", 0.1804, 0.3422, 0.6278], ["O", 0.645, 0.596, 0.6783], ["Hf", 0.2984, 0.0227, 0.9327], ["O", 0.4042, 0.6966, 0.8667], ["O", 0.2492, 0.2237, 0.7606], ["B", 0.0822, 0.9888, 0.892], ["O", 0.7899, 0.6687, 0.8164], ["Hf", 0.0368, 0.4363, 0.8862], ["O", 0.2918, 0.153, 0.6282], ["B", 0.3302, 0.5802, 0.8513], ["O", 0.8623, 0.5414, 0.7114], ["O", 0.483, 0.04, 0.9625], ["Hf", 0.7903, 0.4963, 0.8293], ["Hf", 0.3089, 0.6518, 0.6721], ["O", 0.4214, 0.845, 0.6828], ["O", 0.7338, 0.1981, 0.7822], ["O", 0.5077, 0.0015, 0.7444], ["O", 0.8159, 0.1535, 0.9592], ["B", 0.8046, 0.4062, 0.703], ["O", 0.6965, 0.0076, 0.8273], ["O", 0.7986, 0.1148, 0.6839], ["O", 0.7308, 0.8529, 0.6279], ["O", 0.9992, 0.53, 0.9607], ["O", 0.2495, 0.3402, 0.804], ["Hf", 0.6951, 0.1727, 0.6501], ["O", 0.8325, 0.6537, 0.9611], ["B", 0.1868, 0.1775, 0.9517], ["B", 0.4329, 0.9733, 0.6819], ["B", 0.7874, 0.9863, 0.6865], ["O", 0.4759, 0.3105, 0.6761], ["O", 0.0091, 0.5134, 0.6255], ["B", 0.4525, 0.656, 0.7319], ["O", 0.0313, 0.8178, 0.6798], ["O", 0.1343, 0.0543, 0.8665], ["Hf", 0.9912, 0.7351, 0.7185], ["O", 0.921, 0.5064, 0.7994], ["B", 0.6158, 0.7744, 0.9423], ["O", 0.3824, 0.1546, 0.859], ["B", 0.2495, 0.0932, 0.8502], ["B", 0.1959, 0.2287, 0.7861], ["Hf", 0.3208, 0.3347, 0.6488], ["B", 0.5398, 0.38, 0.7874], ["Hf", 0.0543, 0.4642, 0.8153], ["O", 0.4932, 0.1258, 0.7843], ["O", 0.213, 0.5262, 0.9121], ["B", 0.8497, 0.8032, 0.808], ["O", 0.4969, 0.4383, 0.8067], ["Hf", 0.8291, 0.4878, 0.9331], ["O", 0.1436, 0.7503, 0.7413], ["B", 0.8531, 0.922, 0.6415], ["Hf", 0.5735, 0.231, 0.8737], ["Hf", 0.8947, 0.076, 0.9251], ["Hf", 0.6874, 0.098, 0.7228], ["B", 0.3663, 0.2291, 0.6935], ["O", 0.201, 0.5712, 0.7867], ["O", 0.8748, 0.7961, 0.7379], ["O", 0.2694, 0.1245, 0.9672], ["O", 0.2122, 0.3215, 0.9621], ["Hf", 0.8283, 0.0912, 0.7957], ["O", 0.7523, 0.7986, 0.9396], ["O", 0.0311, 0.0778, 0.9589], ["O", 0.987, 0.9729, 0.6297], ["O", 0.6811, 0.0007, 0.9155], ["Hf", 0.345, 0.5, 0.9393], ["O", 0.7736, 0.3836, 0.6743], ["B", 0.3782, 0.4398, 0.814], ["O", 0.8563, 0.9402, 0.6703], ["O", 0.5, 0.4559, 0.6273], ["O", 0.9719, 0.2655, 0.8109], ["O", 0.9851, 0.891, 0.8177], ["O", 0.7769, 0.3016, 0.7211], ["O", 0.8228, 0.6187, 0.6314], ["O", 0.5033, 0.5201, 0.9612], ["O", 0.7046, 0.9105, 0.7092], ["O", 0.3261, 0.629, 0.7225], ["O", 0.1852, 0.4989, 0.8534], ["O", 0.3978, 0.5183, 0.6778], ["Hf", 0.4928, 0.848, 0.8945], ["O", 0.3789, 0.2187, 0.7216], ["B", 0.7751, 0.6864, 0.9381], ["O", 0.6798, 0.2087, 0.8406], ["Hf", 0.7271, 0.8334, 0.7478], ["O", 0.1438, 0.9242, 0.9058], ["O", 0.7486, 0.3161, 0.9076], ["O", 0.398, 0.5406, 0.8325], ["O", 0.7496, 0.6002, 0.9162], ["O", 0.1212, 0.617, 0.6794], ["Hf", 0.2826, 0.7154, 0.759], ["B", 0.6303, 0.2228, 0.7879], ["B", 0.4558, 0.0009, 0.7706], ["O", 0.6575, 0.3114, 0.6265], ["O", 0.336, 0.838, 0.9152], ["O", 0.5365, 0.0244, 0.6301], ["O", 0.5058, 0.7323, 0.7561], ["O", 0.7888, 0.8611, 0.7908], ["O", 0.0091, 0.5765, 0.9087], ["O", 0.323, 0.992, 0.676], ["B", 0.5302, 0.5783, 0.6907], ["O", 0.9415, 0.4729, 0.8524], ["O", 0.5606, 0.0875, 0.6887], ["Hf", 0.0132, 0.6486, 0.65], ["O", 0.7945, 0.0381, 0.7536], ["Hf", 0.657, 0.4599, 0.6522], ["Hf", 0.1676, 0.9888, 0.656], ["Hf", 0.1755, 0.6704, 0.9363], ["O", 0.5558, 0.008, 0.8665], ["O", 0.3666, 0.8809, 0.7835], ["O", 0.5886, 0.8259, 0.9653]]}, "definitions": "The barrier for holes is the channel's valence edge less the insulator's, and that for electrons is the insulator's conduction edge less the channel's. By our own rule, the glass's valence edge passes over one filled level for every 20 anions, which in oxides usually puts it 0.2 to 0.7 eV under the highest, and with nitrogen can put it further. Its conduction edge passes over up to as many empty levels that are spread over fewer than ten atoms.", "run_times": ["r²SCAN and HSE06 on the channel's crystal (4 atoms): 11 s on 16 vCPUs (Intel Xeon).", "melt, quench and vibrations of the glass with PET-MAD, 6 runs (110 atoms): 899 to 1,088 s each on 4 vCPUs (Intel Xeon).", "r²SCAN relaxation of the glass in the DFT code, 6 runs (110 atoms): 247 to 1,365 s each on 16 vCPUs (AMD EPYC, Intel Xeon).", "levels of the glass in the DFT code, once with HSE06 and twice with dielectric-dependent PBE0, 6 runs (110 atoms): 320 to 625 s each on 16 vCPUs (AMD EPYC, Intel Xeon).", "melt and quench of the insulator on the channel with PET-MAD, 10 runs (298 atoms): 925 to 2,507 s each on 16 vCPUs (AMD EPYC, Intel Xeon).", "r²SCAN relaxation of the stack in the DFT code, 10 runs (388 atoms): 523 to 1,309 s each on 16 vCPUs (AMD EPYC, Intel Xeon)."]}